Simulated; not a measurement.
{"subject": "MgZnO₂ with Sn on 6.25% of the Zn sites (1.3×10²¹ cm⁻³)", "series": ["Dopants on 6.25% of the Zn sites of MgZnO₂ (1.3×10²¹ cm⁻³)", "Sn on Zn in MgZnO₂"], "host": {"name": "MgZnO₂", "space_group": "Pmc2_1", "conventional_vectors_ang": {"a": [-3.265, 0.0, 0.0], "b": [0.0, 5.614, 0.0], "c": [0.0, 0.0, -5.153]}, "about": "Its lattice was relaxed beforehand in our DFT code, with r²SCAN. It's an ordered model of an alloy whose real crystals are usually disordered.", "conduction_edge_at": "Γ", "valence_edge_at": "Γ"}, "cell": {"about": "One neutral dopant in a periodic cell with the undoped lattice, so the dopants form an ordered array, all of them substitutional, with no pairs, clusters or compensating defects. It doesn't show whether so much can be dissolved, or how much of it would be active in a real sample. In particular, one neutral dopant can't form a negative DX centre by taking another's electron.", "formula": "Mg16Zn15O32Sn", "nearest_dopants_apart_ang": 10.0, "vectors_ang": [[6.529, 5.614, 5.153], [-6.529, -5.614, 5.153], [6.529, -5.614, -5.153]]}, "structure": {"method": "r²SCAN in VASP 6.6.1 (our patched build), on a k-mesh of 3×3×3, through Γ, with our own optimiser. PBEsol first relaxed 6 starts with no symmetry in a cell of 64 atoms: the dopant on its site, with its neighbours moved out or in, with a bond broken in either of two ways, and shaken. r²SCAN then relaxed the lowest few there, each with the symmetry that it nearly had, and the best once more with no symmetry and a bond stretched. That search was repeated in a cell of 32 atoms, where free electrons cost more, and its best form, if new, was tried too. A form with less symmetry is taken only if it's lower by about 0.03 eV. In r²SCAN, a dopant whose valence differs from the replaced atom's began with a moment, and unless one is given lost it, or was lower without it. A hybrid's own relaxation, which wasn't run, might trap a carrier that this leaves free.", "known_error": "The search can miss a lower form for a dopant with two or more spare electrons. ", "site": "Zn site, beside 4 O", "point_group": "m", "keeps_the_site's_symmetry": true, "dopant's_move_ang": 0.12, "bonds_ang": ["O 2.117", "O 2.131", "O 2.131", "O 2.694"], "the_replaced_atom's_bonds_ang": ["O 1.972", "O 1.983", "O 1.983", "O 1.991"], "atoms_near_the_dopant_ang": ["Sn 0.000 0.000 0.000", "O 0.000 1.947 0.833", "O -1.670 -0.964 0.907", "O 1.670 -0.964 0.907", "O 0.000 0.016 -2.694", "Zn 0.000 1.946 -2.579", "Zn 3.247 0.001 0.128", "Zn -3.247 0.001 0.128", "Mg -1.650 -2.805 0.146", "Mg 1.650 -2.805 0.146", "Mg -1.676 -0.934 -2.636", "Mg 1.676 -0.934 -2.636", "Mg -1.633 2.848 0.148", "Mg 1.633 2.848 0.148", "O 0.000 0.014 3.378", "Zn 0.000 1.897 2.848", "Mg -1.648 -0.915 2.899", "Mg 1.648 -0.915 2.899", "O -1.635 -2.735 -1.838", "O 1.634 -2.735 -1.838", "O 3.227 -0.009 -1.867", "O -3.227 -0.009 -1.867", "O -1.604 2.855 -1.832", "O 1.604 2.855 -1.833", "O 0.000 -3.695 0.686", "O 3.236 1.877 0.699", "O -3.236 1.877 0.699"]}, "lattice_strain": {"method": "r²SCAN in VASP 6.6.1 (our patched build): the doped cell's stress, less the undoped cell's and corrected for the plane waves' cutoff and the forces left on its atoms, over the host's stiffness. This is the strain that would free the cell, to first order, averaged over the dopant's orientations. It includes the free carriers' own effect. The bands below are at the undoped lattice, and the gap's further change is the undoped host's under this strain, in r²SCAN.", "known_error": "Against measured lattices, for 17 dopants in Si, Ge, diamond, GaAs, GaSb and two oxides, the median error in the strain over the dopants' density was 0.25 Å³, or 9%, with every sign right, which passed our check. In those oxides, Nb's in SrTiO₃ was 1% too large, and Sn's in In₂O₃ 37% too small. It has no layered host.", "mean_linear_strain_percent": 0.471, "by_axis_percent": {"along a": 0.269, "along b": 0.419, "along c": 0.727}, "linear_strain_over_the_dopants'_density_ang3": 3.56, "gap's_further_change_eV": -0.052}, "bands": {"method": "Each method is a self-consistent run in VASP 6.6.1 (our patched build) on the structure above, with a Gaussian smearing of 0.08 eV and no spin–orbit coupling. Our own script unfolds its orbitals by projecting them on the host's Bloch states. A doped cell's band edge is where most of the weight of the host's edge state has gone, so the dopant's own states may lie in the gap beyond it. Where the dopant splits degenerate states, an edge or valley is the mean of those that fold onto one k-point of the cell. Changes are from the same cell with no dopant, and an edge's own shift is against the mean potential at the cores of the host's atoms beyond the dopant's neighbours. A share on an atom is that of the weight within all the atoms' spheres. Carriers count as free where over half of their orbital (or 35%, if that gives a whole number of them) lies on the host's few states nearest the edge, or nearly all on its nearest dozen, and the edge itself holds some. Two filled orbitals that share one such state evenly count as one. The plane waves reach 430 eV, with the PAW files Mg_GW, O_GW, Sn_d and Zn_GW. Levels are from the doped cell's valence edge, and their ranges are over the k-points that were run. The dopant's own are the states with over a quarter of their weight on it, within the energies that were looked at. For these levels, an edge that isn't well defined is taken as the undoped cell's, aligned by the potential at the cores, or, in a cell with no free carriers or partly filled band, as its lowest empty level, if that is higher.", "known_error": "Which of a dopant's carriers are bound, and its own levels, weren't checked against measurements, and one dopant in a cell can't be a mixture of charge states. Mo on 6.25% of In₂O₃'s In sites has no free electrons here in HSE06, though measured Mo-doped films have 2 to 5×10²⁰ cm⁻³. In our tests on F in ZnO and Al in Si, a cutoff of 620 eV with finer grids moved the meta-GGAs' change of gap, Fermi level and mass by at most 1%. For Al in 54 atoms of Si, a finer k-mesh moved HSE06's by 3%, 1% and under 1%. The array's shape matters. For 147 dopants in two shapes of cell, scaled to one concentration, r²SCAN's change of gap differed by a median of 0.012 eV (28% of it), and for one in ten by over 0.04 eV, or more than its own size.", "HSE06, a screened hybrid": {"k_mesh": "2×2×2, shifted off Γ", "spin": "It was run without spin.", "outcome": "It gives no free carriers.", "undoped_gap_eV": 3.844, "conduction_edge": {"note": "It isn't well defined, since the dopant spreads its weight over levels that lie well apart.", "split_between": [{"shift_eV": -1.948, "weight_percent": 31}, {"shift_eV": 0.547, "weight_percent": 67}]}, "valence_edge": {"shift_eV": -0.026, "weight_kept_percent": 87, "on_the_dopant_percent": 0.0}, "gap_between_the_cell's_filled_and_empty_bands_at_the_k_points_run_eV": 2.26, "conduction_band_at_the_level_that_one_electron_for_each_dopant_would_reach": {"slope_over_the_undoped_band's": 0.87, "with_only_the_seven_nearest_put_down_to_the_array": 0.84, "with_the_array's_own_slowing": 0.63, "weight_kept_percent": 73, "on_the_dopant_percent": 6.6, "mostly_in_its_shell": "p", "on_the_replaced_atom_when_undoped_percent": 1.9}, "impurity_bands_in_the_gap": [{"mean_eV": 2.11, "range_eV": [1.92, 2.16], "filled_percent": 100, "on_the_dopant_percent": 32, "on_its_neighbours_percent": 50, "can_hold_electrons": 2}], "dopant's_own_levels": [{"shell": "s", "lies": "in the gap", "mean_eV": 2.11, "range_eV": [2.09, 2.13], "filled_percent": 100, "on_the_dopant_percent": 32}], "energies_looked_at_eV": [-1.1, 7.9]}, "r²SCAN, a meta-GGA": {"k_mesh": "3×3×3, through Γ", "spin": "It was run without spin.", "outcome": "It gives no free carriers.", "undoped_gap_eV": 2.658, "conduction_edge": {"note": "It isn't well defined, since the dopant spreads its weight over levels that lie well apart.", "split_between": [{"shift_eV": -1.278, "weight_percent": 38}, {"shift_eV": 0.595, "weight_percent": 59}]}, "valence_edge": {"shift_eV": -0.022, "weight_kept_percent": 87, "on_the_dopant_percent": 0.0}, "gap_between_the_cell's_filled_and_empty_bands_at_the_k_points_run_eV": 1.59, "conduction_band_at_the_level_that_one_electron_for_each_dopant_would_reach": {"slope_over_the_undoped_band's": 0.89, "with_only_the_seven_nearest_put_down_to_the_array": 0.86, "with_the_array's_own_slowing": 0.64, "weight_kept_percent": 73, "on_the_dopant_percent": 6.1, "mostly_in_its_shell": "p", "on_the_replaced_atom_when_undoped_percent": 1.9}, "impurity_bands_in_the_gap": [{"mean_eV": 1.63, "range_eV": [1.4, 1.69], "filled_percent": 100, "on_the_dopant_percent": 27, "on_its_neighbours_percent": 51, "can_hold_electrons": 2}], "dopant's_own_levels": [{"shell": "s", "lies": "in the gap", "mean_eV": 1.64, "range_eV": [1.59, 1.69], "filled_percent": 100, "on_the_dopant_percent": 27}], "energies_looked_at_eV": [-1.2, 6.8]}, "TASK, a meta-GGA made for band gaps": {"k_mesh": "3×3×3, through Γ", "spin": "It was run without spin.", "outcome": "It gives no free carriers.", "undoped_gap_eV": 3.779, "conduction_edge": {"note": "It isn't well defined, since the dopant spreads its weight over levels that lie well apart.", "split_between": [{"shift_eV": -2.155, "weight_percent": 24}, {"shift_eV": 0.455, "weight_percent": 73}]}, "valence_edge": {"shift_eV": -0.023, "weight_kept_percent": 87, "on_the_dopant_percent": 0.0, "split_between": [{"shift_eV": -0.263, "weight_percent": 8}, {"shift_eV": 0.017, "weight_percent": 77}]}, "gap_between_the_cell's_filled_and_empty_bands_at_the_k_points_run_eV": 2.446, "conduction_band_at_the_level_that_one_electron_for_each_dopant_would_reach": {"slope_over_the_undoped_band's": 0.86, "with_only_the_seven_nearest_put_down_to_the_array": 0.82, "with_the_array's_own_slowing": 0.61, "weight_kept_percent": 72, "on_the_dopant_percent": 7.3, "mostly_in_its_shell": "p", "on_the_replaced_atom_when_undoped_percent": 2.1}, "impurity_bands_in_the_gap": [{"mean_eV": 0.06, "range_eV": [0.01, 0.09], "filled_percent": 100, "on_the_dopant_percent": 4, "on_its_neighbours_percent": 15, "can_hold_electrons": 2}, {"mean_eV": 1.77, "range_eV": [1.65, 1.81], "filled_percent": 100, "on_the_dopant_percent": 27, "on_its_neighbours_percent": 54, "can_hold_electrons": 2}], "dopant's_own_levels": [{"shell": "s", "lies": "in the gap", "mean_eV": 1.77, "range_eV": [1.65, 1.81], "filled_percent": 100, "on_the_dopant_percent": 27}], "energies_looked_at_eV": [-1.1, 7.8]}, "LAK, a meta-GGA made for gaps and bonding": {"k_mesh": "3×3×3, through Γ", "spin": "It was run without spin.", "outcome": "It gives no free carriers.", "undoped_gap_eV": 2.852, "conduction_edge": {"note": "It isn't well defined, since the dopant spreads its weight over levels that lie well apart.", "split_between": [{"shift_eV": -1.37, "weight_percent": 36}, {"shift_eV": 0.583, "weight_percent": 61}]}, "valence_edge": {"shift_eV": -0.021, "weight_kept_percent": 86, "on_the_dopant_percent": 0.0, "split_between": [{"shift_eV": -0.249, "weight_percent": 7}, {"shift_eV": 0.01, "weight_percent": 77}]}, "gap_between_the_cell's_filled_and_empty_bands_at_the_k_points_run_eV": 1.69, "conduction_band_at_the_level_that_one_electron_for_each_dopant_would_reach": {"slope_over_the_undoped_band's": 0.9, "with_only_the_seven_nearest_put_down_to_the_array": 0.86, "with_the_array's_own_slowing": 0.65, "weight_kept_percent": 74, "on_the_dopant_percent": 6.1, "mostly_in_its_shell": "p", "on_the_replaced_atom_when_undoped_percent": 2.0}, "impurity_bands_in_the_gap": [{"mean_eV": 1.71, "range_eV": [1.5, 1.77], "filled_percent": 100, "on_the_dopant_percent": 28, "on_its_neighbours_percent": 51, "can_hold_electrons": 2}], "dopant's_own_levels": [{"shell": "s", "lies": "in the gap", "mean_eV": 1.71, "range_eV": [1.5, 1.77], "filled_percent": 100, "on_the_dopant_percent": 28}], "energies_looked_at_eV": [-1.1, 7.0]}, "agreement": "The methods agree on the number of free carriers."}, "run_times": ["PBEsol relaxation of a doped cell in VASP, 12 runs (32 to 64 atoms): 67 to 581 s each on 8 vCPUs (AMD EPYC, Intel Xeon).", "r²SCAN relaxation of a doped cell in VASP, 9 runs (32 to 64 atoms): 760 to 3,922 s each on 32 vCPUs (AMD EPYC, Intel Xeon).", "r²SCAN relaxation of a doped cell in VASP, 2 runs (32 atoms): 919 to 2,706 s each on 16 vCPUs (AMD EPYC, Intel Xeon).", "r²SCAN bands of the doped cell in VASP (64 atoms): 588 s on 32 vCPUs (AMD EPYC).", "r²SCAN bands of the undoped cell in VASP (64 atoms): 362 s on 32 vCPUs (Intel Xeon).", "TASK bands of the doped cell in VASP (64 atoms): 734 s on 32 vCPUs (AMD EPYC).", "TASK bands of the undoped cell in VASP (64 atoms): 498 s on 32 vCPUs (AMD EPYC).", "LAK bands of the doped cell in VASP (64 atoms): 1,202 s on 32 vCPUs (AMD EPYC).", "LAK bands of the undoped cell in VASP (64 atoms): 369 s on 32 vCPUs (AMD EPYC).", "HSE06 bands of the doped cell in VASP (64 atoms): 3,122 s on 32 vCPUs (AMD EPYC).", "HSE06 bands of the undoped cell in VASP (64 atoms): 3,772 s on 32 vCPUs (Intel Xeon).", "r²SCAN stress of the doped cell in VASP (64 atoms): 827 s on 16 vCPUs (AMD EPYC).", "r²SCAN stress of the undoped cell in VASP (64 atoms): 757 s on 16 vCPUs (AMD EPYC)."]}